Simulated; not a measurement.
{"material": "amorphous Si₆₄P₂₀B₉Al₇ oxide", "family": "silicate glasses and oxynitrides", "design": {"base": "Si", "second": "Al", "second_percent": 7, "third": "B", "third_percent": 9, "fourth": "P", "fourth_percent": 20, "nitrogen": 0}, "nominal_atomic_percent": {"Al": 2.32, "B": 2.98, "O": 66.89, "P": 6.62, "Si": 21.19}, "method": "One cell of this glass, which learned potentials quenched from the melt and DFT then relaxed. One cell's values scatter about the glass's. Springs kept the hot anions from pairing. So fast a quench leaves more disorder than a real glass has, and the composition may really crystallise or unmix. VASP then calculated the cells in r²SCAN+rVV10 at one k-point, without spin. A learned potential proposes how the ions follow a strain or a field, and directions in which it slides are pinned. That can leave one cell's modulus a fifth too high. The moduli are Voigt's averages, an upper bound. Neighbours are counted within 1.32 times the cation's usual distance to its three nearest anions, and their means are over the cations. The mean bond length averages each kind of bond's median. The formation energy is from the elements' crystals and molecules, with no correction. The electrons' responses are plain r²SCAN's. The spectrum is of independent electrons on a finer mesh, with the empty bands raised by HSE06's shift. Tauc's line is fitted where α is 30,000 to 200,000 per cm, and no gap is given where it ends well below the cells' lowest transitions. The index is at 633 nm, from ε∞ in a finite field, with that spectrum's dispersion.", "check_against_measurements": {"summary": "Against measurements on dense films and bulk glasses of oxides and oxynitrides, this method's mean error, and its root-mean-square error in a change, were: density 1% low and 5% (45 cases); Young's modulus 18% low and 21% (29 cases); index 1% high and 3% (34 cases); dielectric constant κ 3% low and 37% (76 cases); Tauc gap 13% low and 23% (31 cases, and 1 with no value). Over amorphous materials of all sorts, they were 1% high and 2% for 50 bond lengths, and 1% high and 13% for 53 coordination numbers. No formation energy or thermal conductivity was compared.", "properties": {"density": {"bar": "met", "least_change_taken_as_resolved": "12%"}, "Young's modulus": {"bar": "missed, with an error in a change of 21% (23% among films), against a bar of 11% and 64% for predicting no change", "least_change_taken_as_resolved": "26%"}, "refractive index": {"bar": "missed, with an error in a change of 4.1% among films, against a bar of 3.5% and 19% for predicting no change", "least_change_taken_as_resolved": "7%"}, "dielectric constant κ": {"bar": "missed, with an error in a change of 37% (45% among films), against a bar of 15% and 90% for predicting no change", "least_change_taken_as_resolved": "45%"}, "Tauc gap": {"bar": "missed, with an error in a change of 23%, against a bar of 9% and 39% for predicting no change", "least_change_taken_as_resolved": "26%"}, "mean bond length": {"bar": "missed, with an error in a change of 2.7% among films, against a bar of 2% and 22% for predicting no change", "least_change_taken_as_resolved": "4%"}, "mean coordination number": {"bar": "missed, with an error in a change of 13% (15% among films), against a bar of 10% and 69% for predicting no change", "least_change_taken_as_resolved": "17%"}}}, "atoms_in_the_cell": {"Al": 2, "B": 3, "O": 67, "P": 7, "Si": 21}, "density_g_per_cm3": 2.271, "youngs_modulus_gpa": 60.9, "mean_coordination": 4.0, "mean_bond_length_angstrom": 1.592, "formation_energy_ev_per_atom": -2.778, "static_dielectric_constant": 4.105, "refractive_index": 1.475, "tauc_gap_ev": 7.804, "bulk_modulus_gpa": 48.235, "shear_modulus_gpa": 23.613, "electronic_dielectric_constant": 2.152, "hse06_gap_between_levels_at_gamma_ev": 6.393, "failures": [], "structure_from_the_learned_potential": {"cubic_cell_side_angstrom": 11.272, "positions_angstrom": {"Al": [[6.133, 9.226, 6.176], [9.957, 1.153, 10.58]], "B": [[5.9, 10.121, 1.164], [3.107, 3.093, 11.245], [7.935, 0.03, 4.857]], "O": [[0.209, 3.356, 7.51], [11.222, 0.719, 6.924], [4.747, 3.371, 2.352], [8.304, 1.538, 10.735], [8.095, 9.339, 2.423], [4.664, 3.115, 8.102], [3.867, 8.853, 2.882], [0.951, 2.495, 5.226], [4.416, 1.252, 6.466], [4.274, 0.811, 8.874], [10.703, 2.365, 9.604], [6.762, 4.36, 9.226], [10.305, 5.828, 4.552], [4.153, 6.581, 0.577], [9.972, 10.574, 10.676], [7.149, 10.401, 5.399], [9.599, 5.474, 2.016], [4.138, 10.58, 4.578], [2.045, 6.613, 10.225], [6.954, 8.337, 7.399], [0.263, 4.728, 9.564], [0.46, 9.485, 7.501], [5.967, 5.502, 4.577], [4.757, 6.691, 2.834], [0.964, 7.19, 3.558], [10.483, 10.157, 1.939], [4.726, 9.9, 6.927], [2.651, 3.472, 3.496], [0.02, 3.849, 3.182], [3.739, 1.23, 3.273], [5.738, 7.981, 4.891], [1.358, 5.133, 5.051], [2.682, 4.432, 0.097], [9.62, 2.533, 5.932], [8.285, 6.528, 8.814], [2.301, 10.953, 6.342], [8.833, 4.982, 10.84], [6.388, 1.979, 1.216], [7.161, 7.032, 3.044], [6.746, 10.729, 0.3], [2.432, 10.725, 2.147], [8.344, 7.342, 0.693], [3.099, 11.214, 10.93], [6.494, 4.525, 0.963], [0.071, 7.171, 8.658], [3.404, 8.818, 0.484], [11.239, 0.897, 0.586], [0.524, 7.206, 6.073], [0.944, 9.777, 0.23], [4.285, 5.406, 9.459], [9.151, 10.916, 4.218], [7.915, 6.139, 6.264], [9.317, 4.128, 8.483], [5.944, 8.627, 1.233], [8.479, 0.597, 1.872], [10.803, 6.643, 11.206], [7.616, 1.373, 4.734], [6.56, 1.393, 7.906], [2.749, 2.348, 1.232], [9.531, 8.074, 7.037], [5.144, 10.811, 2.005], [2.547, 2.403, 10.127], [5.546, 5.344, 7.156], [7.178, 3.636, 5.924], [4.644, 3.068, 11.139], [1.636, 0.257, 8.824], [8.719, 3.753, 3.835]], "P": [[10.746, 3.649, 8.827], [10.996, 10.651, 0.553], [0.502, 6.44, 4.717], [5.125, 1.624, 7.83], [5.646, 3.343, 1.014], [5.832, 6.872, 3.881], [3.449, 2.5, 2.573]], "Si": [[8.265, 2.788, 5.083], [3.341, 5.753, 10.745], [2.514, 10.123, 0.658], [8.204, 5.021, 9.366], [9.403, 6.111, 0.566], [9.927, 4.713, 3.375], [3.904, 10.979, 6.103], [3.83, 10.527, 3.008], [5.29, 4.552, 8.552], [4.207, 7.866, 1.623], [1.116, 10.954, 7.405], [7.449, 0.91, 0.646], [6.667, 5.151, 6.02], [0.504, 6.342, 9.949], [1.244, 3.721, 4.223], [11.115, 2.207, 6.355], [11.1, 8.023, 7.32], [8.14, 7.316, 7.385], [7.433, 8.038, 1.799], [2.862, 0.903, 9.682], [9.062, 10.598, 2.66]]}}, "structure_relaxed_by_dft": {"cubic_cell_side_angstrom": 11.284, "positions_angstrom": {"Al": [[6.142, 9.226, 6.17], [9.988, 1.155, 10.595]], "B": [[5.913, 10.137, 1.172], [3.101, 3.089, 11.252], [7.94, 0.022, 4.855]], "O": [[0.204, 3.357, 7.525], [11.239, 0.728, 6.92], [4.75, 3.361, 2.336], [8.335, 1.538, 10.747], [8.108, 9.353, 2.415], [4.666, 3.116, 8.105], [3.888, 8.867, 2.889], [0.97, 2.52, 5.241], [4.464, 1.254, 6.464], [4.221, 0.813, 8.849], [10.713, 2.387, 9.632], [6.775, 4.348, 9.222], [10.31, 5.812, 4.566], [4.16, 6.59, 0.587], [10.003, 10.586, 10.688], [7.146, 10.4, 5.38], [9.608, 5.475, 2.018], [4.121, 10.606, 4.584], [2.05, 6.612, 10.239], [6.96, 8.351, 7.404], [0.266, 4.74, 9.565], [0.462, 9.493, 7.48], [5.99, 5.508, 4.581], [4.77, 6.706, 2.847], [0.899, 7.24, 3.569], [10.501, 10.174, 1.938], [4.744, 9.912, 6.926], [2.654, 3.473, 3.481], [0.011, 3.841, 3.185], [3.736, 1.234, 3.265], [5.751, 7.976, 4.898], [1.369, 5.164, 5.011], [2.699, 4.435, 0.098], [9.644, 2.55, 5.922], [8.282, 6.53, 8.828], [2.326, 10.998, 6.394], [8.834, 4.98, 10.855], [6.408, 1.989, 1.204], [7.172, 7.046, 3.05], [6.755, 10.748, 0.305], [2.436, 10.73, 2.152], [8.355, 7.347, 0.695], [3.099, 11.224, 10.941], [6.473, 4.527, 0.931], [0.078, 7.191, 8.673], [3.416, 8.829, 0.49], [11.265, 0.895, 0.596], [0.503, 7.183, 6.091], [0.95, 9.788, 0.238], [4.304, 5.406, 9.48], [9.169, 10.927, 4.221], [7.921, 6.146, 6.28], [9.34, 4.146, 8.492], [5.954, 8.639, 1.242], [8.489, 0.596, 1.875], [10.812, 6.643, 11.217], [7.632, 1.372, 4.749], [6.546, 1.388, 7.979], [2.744, 2.347, 1.233], [9.538, 8.078, 7.054], [5.158, 10.829, 2.016], [2.524, 2.403, 10.138], [5.548, 5.345, 7.162], [7.195, 3.638, 5.943], [4.642, 3.035, 11.145], [1.592, 0.245, 8.862], [8.71, 3.756, 3.832]], "P": [[10.762, 3.658, 8.843], [11.02, 10.663, 0.556], [0.481, 6.454, 4.719], [5.117, 1.624, 7.851], [5.646, 3.334, 0.998], [5.848, 6.876, 3.887], [3.45, 2.5, 2.566]], "Si": [[8.276, 2.793, 5.09], [3.351, 5.763, 10.762], [2.52, 10.132, 0.659], [8.213, 5.02, 9.377], [9.411, 6.111, 0.566], [9.928, 4.71, 3.376], [3.92, 10.996, 6.112], [3.839, 10.546, 3.012], [5.297, 4.551, 8.561], [4.226, 7.878, 1.628], [1.108, 10.97, 7.42], [7.469, 0.915, 0.64], [6.677, 5.153, 6.03], [0.506, 6.352, 9.96], [1.251, 3.733, 4.215], [11.136, 2.219, 6.357], [11.11, 8.027, 7.327], [8.145, 7.327, 7.402], [7.447, 8.049, 1.8], [2.833, 0.899, 9.695], [9.08, 10.608, 2.661]]}}, "run_times": ["melt and quench on the learned potential PET-MAD-S 1.6 (with VASP's single points, to correct its pressure), 6 runs (99 to 103 atoms): 8,040 to 12,022 s each on 4 vCPUs (AMD EPYC).", "r²SCAN+rVV10 relaxation in VASP, 6 runs (99 to 103 atoms): 195 to 684 s each on 16 vCPUs (AMD EPYC, Intel Xeon).", "r²SCAN response to a field in VASP, 4 runs (99 to 103 atoms): 1,130 to 1,933 s each on 16 vCPUs (AMD EPYC).", "r²SCAN+rVV10 force constants in VASP, 4 runs (99 to 103 atoms): 431 to 839 s each on 16 vCPUs (AMD EPYC, Intel Xeon).", "r²SCAN+rVV10 elastic constants in VASP, 6 runs (99 to 103 atoms): 913 to 1,209 s each on 16 vCPUs (AMD EPYC).", "HSE06 levels in VASP, 4 runs (99 to 103 atoms): 103 to 301 s each on 16 vCPUs (AMD EPYC, Intel Xeon).", "r²SCAN optical spectrum in VASP, 4 runs (99 to 103 atoms): 447 to 717 s each on 16 vCPUs (AMD EPYC).", "r²SCAN response to a field in VASP (again, by damped steps, as the Born charges had missed their sum rule) (99 atoms): 1,089 s on 16 vCPUs (Intel Xeon)."]}